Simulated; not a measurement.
{"formula": "Ba2B10O17", "space_group": "P-1", "property": "relaxed structure and ground state", "method": {"name": "revPBE", "program": "dft", "in_general": "The crystal is relaxed with density functional theory in a plane-wave PAW code, using revPBE, a GGA functional, with spin. DFT starts from a learned potential's guess (PET-MAD or PET-OMat) where that lies near the starting structure, and from the starting structure too where the guess goes far. A few collinear magnetic orders are tried wherever a moment survives, and the relaxation keeps the starting symmetry unless such an order lowers it. All this is at 0 K, for perfectly ordered crystals, without zero-point energy, spin–orbit coupling, a Hubbard U or long-range dispersion forces."}, "values": {"volume_Å3_per_atom": 11.67, "density_g_per_cm3": 3.21, "formation_energy_eV_per_atom": -2.447, "band_gap_eV": 5.73, "least_direct_gap_eV": 5.77, "magnetic_order": "none"}, "structure": {"cell": {"a": 6.866, "b": 10.36, "c": 10.411, "alpha": 74.66, "beta": 82.38, "gamma": 71.59}, "sites": [["Ba", "2i", 0.2391, 0.4836, 0.2097], ["Ba", "2i", 0.2414, 0.0244, 0.2822], ["B", "2i", 0.0134, 0.7667, 0.4774], ["B", "2i", 0.1353, 0.2469, 0.9803], ["B", "2i", 0.2239, 0.7141, 0.884], ["B", "2i", 0.2328, 0.5023, 0.5344], ["B", "2i", 0.2468, 0.1088, 0.6949], ["B", "2i", 0.2859, 0.9909, 0.9494], ["B", "2i", 0.2735, 0.793, 0.6289], ["B", "2i", 0.2987, 0.3874, 0.7868], ["B", "2i", 0.3531, 0.2467, 0.4775], ["B", "2i", 0.516, 0.7295, 0.0047], ["O", "2i", 0.0513, 0.1366, 0.6576], ["O", "2i", 0.0825, 0.6831, 0.9832], ["O", "2i", 0.1611, 0.0939, 0.0092], ["O", "2i", 0.1242, 0.626, 0.4541], ["O", "2i", 0.1575, 0.3142, 0.8353], ["O", "2i", 0.1611, 0.7731, 0.7533], ["O", "2i", 0.1688, 0.2314, 0.4294], ["O", "2i", 0.1622, 0.8273, 0.5176], ["O", "2i", 0.2567, 0.4906, 0.6683], ["O", "2i", 0.2791, 0.2694, 0.058], ["O", "2i", 0.3228, 0.0112, 0.8119], ["O", "2i", 0.3815, 0.8648, 0.0316], ["O", "2i", 0.327, 0.3963, 0.4709], ["O", "2i", 0.3971, 0.1578, 0.6133], ["O", "2i", 0.4259, 0.6769, 0.9141], ["O", "2i", 0.4748, 0.7913, 0.6227], ["O", "2i", 0.4615, 0.3733, 0.8583]], "relaxed_in": "revPBE", "starting_structure": "a measured one from the Crystallography Open Database", "before_relaxation": {"space_group": "P-1", "cell": {"a": 6.713, "b": 9.87, "c": 10, "alpha": 76.86, "beta": 83.2, "gamma": 73.33}, "sites": [["Ba", "2i", 0.2269, 0.4766, 0.2026], ["Ba", "2i", 0.2517, 0.0198, 0.2783], ["B", "2i", 0.0182, 0.7677, 0.4733], ["B", "2i", 0.1418, 0.2532, 0.9828], ["B", "2i", 0.2059, 0.7041, 0.8825], ["B", "2i", 0.2378, 0.5043, 0.5288], ["B", "2i", 0.2439, 0.1106, 0.6989], ["B", "2i", 0.2587, 0.995, 0.9553], ["B", "2i", 0.2772, 0.8027, 0.6299], ["B", "2i", 0.3035, 0.3872, 0.7813], ["B", "2i", 0.3543, 0.2433, 0.4757], ["B", "2i", 0.487, 0.7331, 0.0173], ["O", "2i", 0.0475, 0.135, 0.6623], ["O", "2i", 0.0517, 0.6559, 0.9628], ["O", "2i", 0.123, 0.1037, 0.0101], ["O", "2i", 0.1233, 0.6236, 0.4456], ["O", "2i", 0.1565, 0.3162, 0.8349], ["O", "2i", 0.157, 0.7825, 0.7529], ["O", "2i", 0.1627, 0.2303, 0.429], ["O", "2i", 0.1735, 0.8308, 0.5133], ["O", "2i", 0.248, 0.4976, 0.6664], ["O", "2i", 0.3154, 0.2558, 0.0539], ["O", "2i", 0.3202, 0.0135, 0.8183], ["O", "2i", 0.3457, 0.8702, 0.0435], ["O", "2i", 0.3471, 0.3961, 0.4653], ["O", "2i", 0.3942, 0.1611, 0.6153], ["O", "2i", 0.3974, 0.6653, 0.9311], ["O", "2i", 0.4782, 0.8061, 0.6269], ["O", "2i", 0.4793, 0.3664, 0.8446]]}}, "measured": ["Measured at an unlisted temperature: a = 6.713 Å, b = 9.870 Å, c = 10.000 Å, α = 76.86°, β = 83.20° and γ = 73.33° (Liu et al., Dalton Transactions, 2014; COD 7031260). The relaxed volume is 9.7% larger. In the measured cell, the relaxed fractional coordinates put the farthest atom 0.47 Å from its measured place."], "notes_on_the_results": {"notes": ["Relaxed Ba₂B₁₀O₁₇: space group P-1, 58 atoms in the primitive cell, 11.67 Å³ per atom, 3.21 g/cm³", "Neighbours: Ba1 has 11 O at 2.71 to 3.53 Å [1 more O at 3.95 Å]. Ba2 has 9 O at 2.75 to 3.33 Å [2 more O at 3.44 to 3.50 Å]. B1, B2, B9 and B10 have 4 O at 1.46 to 1.53 Å. B3, B4, B5, B6, B7 and B8 have 3 O at 1.37 to 1.42 Å. O1, O2, O3, O5, O6, O8, O11, O13, O14 and O15 have 2 B at 1.37 to 1.52 Å (120 to 143° apart) and 1 Ba at 2.71 to 2.96 Å. O4, O9, O12 and O16 have 2 B at 1.37 to 1.50 Å (131 to 139° apart) and 1 Ba at 3.12 to 3.42 Å. O7 and O10 have 2 B at 1.46 to 1.49 Å (118° apart) and 2 Ba at 2.84 to 3.10 Å. O17 has 2 B at 1.37 and 1.53 Å (117° apart) and 1 Ba at 2.81 Å. The shortest Ba–B distance is 3.19 Å.", "DFT ends in this structure from a learned potential's guess, which lay near the starting structure.", "Formation energy: −2.447 eV per atom, from bcc Ba (space group Im-3m), α-rhombohedral B (space group R-3m) and O₂ molecules.", "Magnetism: no moments survive from a start with parallel spins.", "Band gap (revPBE): 5.73 eV, indirect, from a point near k = (0.5, 0.07, 0.12) to Γ. The least direct gap is 5.77 eV, at Γ. Here k is in the reciprocal axes of the conventional cell."]}, "run_times": {"this_calculation": ["The learned potential PET-MAD, first guess at the structure, which DFT may not use (58 atoms): 33 s on 4 vCPUs (AMD EPYC).", "revPBE single point, 2 runs (58 atoms): 19 s (72 k-points) and 22 s (18 k-points, spin-polarised) on 16 vCPUs.", "revPBE relaxation (58 atoms, 18 k-points, 9 steps): 31 s on 16 vCPUs (Intel Xeon).", "revPBE single point with band energies, 3 runs (58 atoms, 18 k-points): from 18 s (bands at 15 k-points) to 36 s (bands at 95 k-points) on 16 vCPUs, summing to 79 s.", "Together these used 42 vCPU-minutes."]}}